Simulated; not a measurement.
{"formula": "Mg8RhIr2", "space_group": "Immm", "property": "electric field gradients and quadrupole couplings", "method": {"name": "r²SCAN", "program": "dft", "known_error": "These runs use's own PAW data, which differ from the ground state's."}, "notes": ["The gradients are for atoms at rest. Vzz is the tensor's principal value of largest size. A coupling is the size of eQVzz/h, for the isotope's tabulated quadrupole moment Q (Stone, IAEA, INDC(NDS)-0833, 2021). A site's number counts its element's sites in the structure's order.", "Spin–orbit coupling is left out, which can move the gradients at and beside Ir. In our tests it moved some heavy elements' by next to nothing, and Bi's in Bi₂Se₃ by over half."], "caution": "Some of these results are doubtful; see the notes after them.", "values": {"sites": {"Mg1": {"Vzz_1e21_V_per_m2": -1.62, "asymmetry": 0.99, "isotope": "25Mg", "quadrupole_coupling_size_MHz": 7.81, "highest_NQR_line_MHz": 2.07}, "Mg2": {"Vzz_1e21_V_per_m2": 2.01, "asymmetry": 0.37, "isotope": "25Mg", "quadrupole_coupling_size_MHz": 9.65, "highest_NQR_line_MHz": 2.82}, "Mg3": {"Vzz_1e21_V_per_m2": 1.08, "asymmetry": 0.57, "isotope": "25Mg", "quadrupole_coupling_size_MHz": 5.21, "highest_NQR_line_MHz": 1.48}, "Rh": {"Vzz_1e21_V_per_m2": -1.29, "asymmetry": 0.57}, "Ir": {"Vzz_1e21_V_per_m2": -9.02, "asymmetry": 0.76, "Vzz_axis": "along c", "isotope": "191Ir", "quadrupole_coupling_size_MHz": 178, "highest_NQR_line_MHz": 97.2}}}, "structure": {"cell": {"a": 4.354, "b": 7.193, "c": 12.293}, "sites": [["Mg", "4g", 0, 0.3116, 0], ["Mg", "4i", 0, 0, 0.1452], ["Mg", "8l", 0, 0.2169, 0.3434], ["Rh", "2b", 0, 0.5, 0.5], ["Ir", "4j", 0.5, 0, 0.3042]], "relaxed_in": "r²SCAN", "starting_structure": "a calculated one from the Alexandria database"}, "ground_state": {"method": "r²SCAN", "program": "dft", "energy_above_hull_meV_per_atom": 40, "magnetic_order": "none"}, "notes_on_the_results": {"notes": ["By Löwdin's projections in the DFT code, Ir's d orbitals hold 8.87 electrons, and dxy + dx²−y² − (dxz + dyz)/2 − dz² is +0.02, with z along the axis of Vzz. These counts move charge from anions to cations, so they compare only between sites with like neighbours, and to about 0.03 electron. A positive imbalance makes Vzz more positive, but uneven p orbitals, which aren't counted, often outweigh it.", "The gradient at Ir is less sure than the known error says.", "At Mg1, Mg2, Mg3 and Rh, a coarser mesh of k-points may change the gradient by up to a quarter, or by 0.04 × 10²¹ V/m² where it is small.", "Where the asymmetry is near 1, Vzz's sign and axis say little."]}, "run_times": {"this_property": ["r²SCAN single point with electric field gradients (11 atoms, 1,080 k-points): 1.9 min on 4 vCPUs (Intel Xeon).", "r²SCAN single point with electric field gradients on a coarser k-mesh as a check (11 atoms, 480 k-points): 47 s on 4 vCPUs (Intel Xeon).", "r²SCAN single point (11 atoms, 480 k-points): 33 s on 4 vCPUs (AMD EPYC).", "Together these used 13 vCPU-minutes."]}}